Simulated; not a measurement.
{"formula": "AsPO4", "space_group": "Pnma", "property": "infrared spectrum", "method": {"name": "r²SCAN+rVV10, from the harmonic vibrations at Γ and the Born charges, with the response to a field in r²SCAN", "program": "our DFT code", "known_error": "In our tests of r²SCAN on 200 measured infrared and Raman lines of 41 crystals, half of the frequencies were within 1.6% and nine in ten within 7%, soft ones worst, but no intensity was compared with a measurement."}, "notes": ["By symmetry, the optical modes are 11Ag + 7B1g + 11B2g + 7B3g, seen in Raman spectra alone; 10B1u + 6B2u + 10B3u, seen in infrared spectra alone; and 7Au, seen in neither.", "The lines are at their harmonic, transverse frequencies. Stability away from Γ wasn't calculated. Only some are described one by one, mostly the strongest. Intensities are areas, averaged over directions and for a mole of the formula as it's written. A relative one has the largest as 100, and is null where symmetry forbids the line. Brackets give the direction of the field that is absorbed. Only the main shares of the kinetic energy are given. A line with no motion named may still stretch bonds.", "The remaining notes are on the crystal's structure and ground state.", "The gap in r²SCAN+rVV10 is typically 20 to 30% too narrow, by our tests."], "values": {"infrared_active_lines": 26, "strongest_line_cm-1": 904, "its_intensity_km_per_mol": 1560, "total_intensity_km_per_mol": 5231, "highest_polar_longitudinal_frequency_cm-1": 1268, "lines": [{"frequency_cm-1": 61, "symmetry": "B3g", "relative_intensity": null, "raman_active": true, "kinetic_energy": "As 61%, O 25%"}, {"frequency_cm-1": 284, "symmetry": "B2u (∥ b)", "relative_intensity": 15, "raman_active": false, "kinetic_energy": "O 89%"}, {"frequency_cm-1": 461, "symmetry": "B2u (∥ b)", "relative_intensity": 22, "raman_active": false, "kinetic_energy": "O 85%", "motion": "bends PO₄ groups"}, {"frequency_cm-1": 575, "symmetry": "B1u (∥ c)", "relative_intensity": 13, "raman_active": false, "kinetic_energy": "O 76%", "motion": "bends PO₄ groups"}, {"frequency_cm-1": 693, "symmetry": "B3u (∥ a)", "relative_intensity": 11, "raman_active": false, "kinetic_energy": "O 66%, P 23%", "motion": "bends PO₄ groups"}, {"frequency_cm-1": 898, "symmetry": "B1u (∥ c)", "relative_intensity": 70, "raman_active": false, "kinetic_energy": "O 65%, P 35%", "motion": "stretches P–O antisymmetrically"}, {"frequency_cm-1": 904, "symmetry": "B2u (∥ b)", "relative_intensity": 100, "raman_active": false, "kinetic_energy": "O 62%, P 38%", "motion": "stretches P–O antisymmetrically"}, {"frequency_cm-1": 956, "symmetry": "B3u (∥ a)", "relative_intensity": 21, "raman_active": false, "kinetic_energy": "O 93%", "motion": "stretches P–O"}, {"frequency_cm-1": 1195, "symmetry": "B3u (∥ a)", "relative_intensity": 42, "raman_active": false, "kinetic_energy": "O 61%, P 39%", "motion": "stretches P–O antisymmetrically"}, {"frequency_cm-1": 1261, "symmetry": "B1u (∥ c)", "relative_intensity": 3, "raman_active": false, "kinetic_energy": "O 57%, P 43%", "motion": "stretches P–O antisymmetrically"}], "all_absorbing_lines_cm-1": [108, 136, 147, 165, 197, 232, 243, 272, 284, 377, 405, 442, 442, 461, 562, 575, 580, 693, 695, 898, 904, 956, 1012, 1042, 1195, 1261], "their_relative_intensities": [4, 2, 1, 1, 0, 4, 1, 8, 15, 2, 9, 2, 0, 22, 0, 13, 2, 11, 0, 70, 100, 21, 0, 0, 42, 3]}, "structure": {"cell": {"a": 8.301, "b": 5.04, "c": 7.107}, "sites": [["As", "4c", 0.2495, 0.25, 0.1998], ["P", "4c", 0.0781, 0.25, 0.819], ["O", "4c", 0.2333, 0.25, 0.9457], ["O", "4c", 0.4208, 0.25, 0.5826], ["O", "8d", 0.0971, 0.0043, 0.6863]], "relaxed_in": "r²SCAN+rVV10", "starting_structure": "a measured one from the Crystallography Open Database"}, "ground_state": {"method": "r²SCAN+rVV10", "program": "our DFT code", "energy_above_hull_meV_per_atom": 0, "magnetic_order": "none"}, "notes_on_the_results": {"notes": ["The Born charges, as means over directions and each element's atoms, are 3.23 for As, 4.03 for P and −1.81 for O.", "The remaining notes are on the crystal's structure and ground state.", "An estimate puts this formula's other structure higher. It rests on a stored DFT result in VASP's r²SCAN+D4, shifted by a fit to the scale of our DFT code's r²SCAN+rVV10. Only the shift depends on a structure that a learned potential relaxed."]}, "run_times": {"this_property": ["Our DFT code, r²SCAN+rVV10 finite-difference Γ-point phonons with their ground state (24 atoms, 36 k-points): 5.2 min on 16 vCPUs (AMD EPYC).", "Our DFT code, r²SCAN DFPT permittivity and Born charges with their ground state (24 atoms, 36 k-points): 72 s on 16 vCPUs (AMD EPYC).", "Together these used 1.7 vCPU-hours."]}}